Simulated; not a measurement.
{"step": "a step that breaks H263–H264 and forms Si162–H263 and O201–H264, which the search gave in place of Si–O + H₂ → Si–H + H–O", "site": "one of the stack's own Si–O bonds", "place": "0.9 Å into the amorphous SiO₂ from interface 1, Si(001) under nitrided SiO₂", "stack": "nitrided SiO₂ on Si(001)", "model": "The clean cell has 262 atoms and is 12.2 × 12.2 Å in the plane. It repeats 18 Å of Si and 12 Å of amorphous SiO₂, with no vacuum. In the plane the Si has r²SCAN's lattice constant (a = 5.444 Å). The film is one small, fully bonded network of about 2.3 g/cm³, which stands in for the glass. It has six N atoms near interface 1 and three near interface 2, but its band edges and permittivity are taken as the pure oxide's. The channel's atoms with one, two and three bonds to O or N number 4, 4 and 2 at interface 1, and 4, 6 and 1 at interface 2. The cell is one of 48 networks that were annealed by switching bonds under a model of springs, with five H atoms on chosen sorts of site. The learned potential PET-MAD relaxed the lowest, and r²SCAN chose among eight for a low energy, a clean gap, a small field in the channel and a usual density. The cell was aged until 47 anneals and pushes with PET-MAD proposed nothing that r²SCAN put 0.01 eV lower. r²SCAN then relaxed its atoms and its period. A real interface has many local structures, and this is only one.", "method": "Plane-wave PAW DFT in our DFT code, with waves that fade out about a cutoff of 510 eV and end at 561, the one k-point (¼, ¼, ¼) and 0.01 eV of Gaussian smearing. A model of springs sketched routes for this step, with its possible partners and the sides from which they meet. PET-MAD and another learned potential followed those, and proposed 3 routes. The meta-GGA r²SCAN took a single point at each one's top, and relaxed the ends of each, with all atoms free in a fixed lattice. It ran a climbing-image nudged elastic band of five inner images on 1 of them. The screened hybrid HSE06 then relaxed that route's ends and band again. The values in the double range-separated hybrid HISS are single points on HSE06's structures. The values in r²SCAN+rVV10 and the GGA RPBE are single points on r²SCAN's structures. The periodic images of each stage's fitted dipole are removed by this study's own model of layered dielectrics. Every functional's start, top and end were solved with a search for lower electronic states. This is one step at one site of one model, and another mechanism can be lower. The energies have no vibrations, tunnelling or temperature.", "known_errors": "Against 10 measured activation energies of H₂'s reaction with dangling bonds and of the H's loss, with zero-point terms, HSE06 was 0.35 eV off on average (16% of their size). That missed our marks, but beat predicting no change between like cases. The others' mean misses were: HISS 0.36 eV (17%), r²SCAN 0.39 eV (18%). At the Si and Ge of a channel, its barriers counted from H₂ in the gas were on average 0.33 eV too low (21%), and its energies to free an H atom 0.48 eV too high (18%). Some of the measured barriers count from H₂ dissolved in the oxide, which could move that first error by 0.1 eV (6%) either way. Those are all in Si, SiGe, SiC or SiO₂, and no other material's, passivant's or step's energy was checked. In 162 cases drawn at random, a wider search from another seed found a top over 0.1 eV lower in r²SCAN for 11, by up to 1.05 eV (65% of its barrier). In 124 cases, VASP's r²SCAN barrier on the same structures differed by 0.01 eV on average (0.9%).", "notes": ["The path was begun for the named step, so a more direct one between these ends can be much lower.", "In HSE06 and r²SCAN the step between the relaxed ends differs from its name, as Si162–O201 is bonded at both ends.", "In r²SCAN the top still has the end's bonds unstretched. They change between other images, where a top of their own wasn't climbed, and could be higher."], "conventions": "The reaction energy is the end's less the start's. Each is this route's own local minimum, with the reactants or the products side by side, and their lowest form can lie well under it. Atoms keep their numbers in the clean stack, but for added ones and the site's own H, which follow those, and z runs across the layers. Each near atom is given in one periodic image, so a bond may cross the cell's edge. An IAO charge is an atom's charge in our DFT code's intrinsic atomic orbitals.", "bonds_in_HSE06": {"broken": ["H263–H264"], "formed": ["Si162–H263", "O201–H264"]}, "barrier_eV": {"HSE06": 2.84, "HISS": 2.97, "r²SCAN": 2.93, "r²SCAN+rVV10": 2.91, "RPBE": 2.91}, "reverse_barrier_eV": {"HSE06": 0.55, "HISS": 0.59, "r²SCAN": 0.59, "r²SCAN+rVV10": 0.6, "RPBE": 0.52}, "reaction_energy_eV": {"HSE06": 2.29, "HISS": 2.38, "r²SCAN": 2.34, "r²SCAN+rVV10": 2.32, "RPBE": 2.38}, "eV over the neutral site alone and H₂ in the gas": {"start": {"HSE06": 0.04, "HISS": 0.02, "r²SCAN": -0.01, "r²SCAN+rVV10": -0.1, "RPBE": 0.16}, "top": {"HSE06": 2.88, "HISS": 2.99, "r²SCAN": 2.92, "r²SCAN+rVV10": 2.82, "RPBE": 3.07}, "end": {"HSE06": 2.33, "HISS": 2.4, "r²SCAN": 2.33, "r²SCAN+rVV10": 2.22, "RPBE": 2.54}}, "agreement_of_the_functionals": {"spread_of_the_barrier": "0.13 eV, or 5% of HSE06's barrier", "all_give_the_reaction_energy_one_sign": true}, "paths": {"HSE06": {"distance_along_it_angstrom": [0.0, 0.53, 1.81, 5.29, 6.46, 9.13, 11.79], "uncorrected_energy_eV": [0.0, 0.01, 0.03, 0.07, 0.03, 2.84, 2.29], "lengths_angstrom": {"Si162–O201": [1.6, 1.6, 1.6, 1.6, 1.6, 1.83, 1.82], "Si162–H263": [3.94, 4.08, 3.97, 3.51, 3.3, 1.58, 1.49], "O201–H264": [4.21, 4.4, 3.56, 3.0, 3.29, 1.04, 0.98], "H263–H264": [0.74, 0.74, 0.74, 0.74, 0.74, 1.29, 3.13]}}, "r²SCAN": {"distance_along_it_angstrom": [0.0, 1.44, 3.69, 6.0, 7.49, 9.47, 12.04], "uncorrected_energy_eV": [0.0, 0.03, 0.15, 0.02, 0.14, 2.93, 2.34], "lengths_angstrom": {"Si162–O201": [1.6, 1.6, 1.61, 1.6, 1.61, 1.93, 1.83], "Si162–H263": [3.73, 4.13, 3.6, 3.55, 2.73, 1.51, 1.49], "O201–H264": [4.07, 3.28, 2.8, 3.36, 2.47, 0.98, 0.98], "H263–H264": [0.74, 0.74, 0.74, 0.74, 0.74, 1.63, 3.14]}}}, "hydrogen's_vibrations_in_r²SCAN": {"moving_atoms_with_all_others_held": ["H263", "H264"], "harmonic_modes_per_cm": {"start": [113, 157, 200, 265, 311, 4401], "top": [345, 975, 1188, 1261, 1961, 3332], "end": [669, 971, 1011, 1098, 2130, 3385], "H₂ in the gas": [4437]}, "note": "The top's unstable mode needs atoms that are held here, so it isn't among these, and the top's zero-point term keeps a mode too many.", "zero_point_energy_to_add_eV": {"barrier": {"H": 0.224, "D": 0.158}, "top_over_H₂_in_the_gas": {"H": 0.29, "D": 0.2}, "reverse_barrier": {"H": -0.013, "D": -0.009}, "reaction_energy": {"H": 0.237, "D": 0.167}}}, "rates": {"about": "Estimates as (kT/h) exp(−barrier/kT), with any zero-point term above, and with no entropy or tunnelling. They are for atoms that already lie as at that end, so the supply of a reactant isn't in them. A barrier under 0.15 eV has none, nor has a path with no top between its ends, or an end that is held or that lies over a dip. The isotope ratio is from the harmonic partition functions of the modes above. An error of 0.1 eV is a factor of 18 at 125 °C, and of 6 at 400 °C.", "forward at 125 °C": {"log10_per_second": {"HSE06": -25.9, "HISS": -27.5, "r²SCAN": -27.0, "r²SCAN+rVV10": -26.8, "RPBE": -26.8}, "spread_in_decades": 1.6, "rate_over_that_with_D_for_every_moving_H": 0.4}, "forward at 400 °C": {"log10_per_second": {"HSE06": -9.8, "HISS": -10.8, "r²SCAN": -10.5, "r²SCAN+rVV10": -10.3, "RPBE": -10.3}, "spread_in_decades": 1.0, "rate_over_that_with_D_for_every_moving_H": 0.7}, "reverse at 125 °C": {"log10_per_second": {"HSE06": 6.1, "HISS": 5.6, "r²SCAN": 5.6, "r²SCAN+rVV10": 5.5, "RPBE": 6.5}, "spread_in_decades": 1.0, "rate_over_that_with_D_for_every_moving_H": 1.0}, "reverse at 400 °C": {"log10_per_second": {"HSE06": 9.1, "HISS": 8.8, "r²SCAN": 8.8, "r²SCAN+rVV10": 8.8, "RPBE": 9.4}, "spread_in_decades": 0.6, "rate_over_that_with_D_for_every_moving_H": 1.0}}, "electrons_in_HSE06": {"gap of Si, eV": 1.13, "start": {"iao_charges": {"H263": -0.01, "H264": 0.01, "Si162": 1.72, "O201": -0.92}}, "top": {"iao_charges": {"H263": -0.24, "H264": 0.4, "Si162": 1.5, "O201": -0.81}}, "end": {"iao_charges": {"H263": -0.21, "H264": 0.41, "Si162": 1.43, "O201": -0.75}}}, "ends_in_HSE06": {"start": [{"atom": "H263", "bonds_angstrom": {"H264": 0.744}}, {"atom": "H264", "bonds_angstrom": {"H263": 0.744}}, {"atom": "Si162", "bonds_angstrom": {"O201": 1.601, "O230": 1.632, "O207": 1.635, "N138": 1.717}, "bond_angles_degrees": [103.2, 105.7, 108.9, 109.3, 109.5, 119.7]}, {"atom": "O201", "bonds_angstrom": {"Si162": 1.601, "Si172": 1.604}, "bond_angles_degrees": [168.0]}], "end": [{"atom": "H263", "bonds_angstrom": {"Si162": 1.488}}, {"atom": "H264", "bonds_angstrom": {"O201": 0.976}}, {"atom": "Si162", "bonds_angstrom": {"H263": 1.488, "O230": 1.665, "N138": 1.765, "O207": 1.788, "O201": 1.823}}, {"atom": "O201", "bonds_angstrom": {"H264": 0.976, "Si172": 1.692, "Si162": 1.823}, "bond_angles_degrees": [109.1, 109.4, 140.6]}]}, "near_atoms_in_HSE06_angstrom": {"start": {"H264": [-1.32, 3.74, -0.3], "O201": [-0.39, -0.28, -1.14], "H263": [-0.76, 3.25, -0.25], "Si162": [1.08, 0.07, -1.67], "Si172": [-1.89, -0.29, -0.57], "O187": [-1.93, 0.58, 0.81], "O230": [2.17, -0.75, -0.78], "N138": [1.24, 1.77, -1.85], "O250": [-2.24, -1.84, -0.25], "O207": [1.27, -0.55, -3.17], "O223": [1.19, -3.2, -0.63], "N137": [-2.95, 0.46, -1.74], "O214": [2.8, 2.12, 0.41], "Si165": [2.45, -2.35, -1.17], "Si157": [2.52, 2.64, -1.11], "Si127": [0.67, 2.19, -3.51], "O202": [-2.25, -1.67, -3.17], "O186": [-2.51, 2.89, 2.15], "Si126": [1.96, -2.06, -3.46], "Si122": [-2.77, -0.14, -3.38], "O192": [-3.99, 2.01, 0.23], "O205": [-0.14, 3.64, 2.9], "O234": [-1.73, -3.86, -1.98], "Si116": [-1.0, 0.85, -4.64], "O228": [2.24, 4.24, -0.91], "Si125": [-1.79, -3.21, -3.47], "O212": [-3.64, 3.12, -2.19], "H133": [-0.36, 5.02, -2.24], "Si115": [0.2, -2.98, -4.7]}, "top, those over 0.1 Å from the start": {"H264": [0.0, 0.0, 0.0], "O201": [-0.44, -0.38, -0.86], "H263": [1.16, 0.54, 0.15], "Si162": [1.24, 0.13, -1.38], "Si172": [-2.08, -0.38, -0.56], "O187": [-2.08, 0.48, 0.82], "O230": [2.52, -0.84, -0.93], "O250": [-2.41, -1.92, -0.29], "O207": [1.09, -0.59, -2.91], "O223": [1.23, -3.12, -0.57], "Si165": [2.54, -2.44, -1.24], "Si126": [1.85, -2.0, -3.42], "H133": [-0.38, 4.92, -2.23]}, "end, those over 0.1 Å from the start": {"H264": [-0.7, -0.96, -2.21], "O201": [-0.58, -0.5, -1.36], "H263": [0.76, 0.49, 0.15], "Si162": [1.12, 0.14, -1.25], "Si172": [-2.08, -0.36, -0.59], "O230": [2.38, -0.84, -0.77], "O250": [-2.39, -1.9, -0.23], "O207": [1.19, -0.53, -2.91], "N137": [-3.05, 0.43, -1.77], "Si126": [1.9, -1.96, -3.39], "H133": [-0.38, 4.92, -2.22]}}, "run_times": ["r²SCAN relaxation in our DFT code (262 atoms): 54 s on 16 vCPUs (AMD EPYC).", "r²SCAN single point with a search for lower states in our DFT code (262 atoms): 115 s on 16 vCPUs (AMD EPYC).", "sketches of the reaction's routes from a model of springs, 2 runs: 4 to 5 s each on 2 vCPUs (Intel Xeon).", "searches for saddles and their ends with a learned potential, and not DFT, 2 runs (264 atoms): 35 to 37 s each on one shared H100.", "r²SCAN single point in our DFT code, 10 runs (264 atoms): 36 to 165 s each on 16 vCPUs (AMD EPYC, AMD EPYC 9755, Intel Xeon).", "r²SCAN relaxation of a reaction's end in our DFT code, 20 runs (264 atoms): 97 to 329 s each on 16 vCPUs (AMD EPYC, AMD EPYC 9755, Intel Xeon, Intel Xeon 6975P-C).", "search of the reaction's routes with the learned potential PET-MAD, 2 runs (264 atoms): 915 to 1,136 s each on 16 vCPUs (AMD EPYC).", "r²SCAN elastic band in our DFT code, 2 runs (264 atoms): 6,057 to 7,817 s each on 16 vCPUs (Intel Xeon).", "r²SCAN single point with a search for lower states in our DFT code, 3 runs (264 atoms): 11 to 16 s each on one H100.", "HSE06 relaxation in our DFT code (262 atoms): 19 s on one H200.", "HSE06 single point with a search for lower states in our DFT code (262 atoms): 33 s on one H200.", "HSE06 relaxation of a reaction's end in our DFT code, 2 runs (264 atoms): 24 to 25 s each on one H100.", "HSE06 elastic band in our DFT code (264 atoms): 217 s on one H100.", "HSE06 single point with a search for lower states in our DFT code, 3 runs (264 atoms): 35 to 43 s each on one H100.", "HISS single point with a search for lower states in our DFT code, 3 runs (264 atoms): 50 to 84 s each on one H100.", "HISS single point with a search for lower states in our DFT code (262 atoms): 62 s on one H200.", "RPBE single point with a search for lower states in our DFT code, 3 runs (264 atoms): 10 to 15 s each on one H100.", "RPBE single point with a search for lower states in our DFT code (262 atoms): 96 s on 16 vCPUs (AMD EPYC).", "r²SCAN+rVV10 single point with a search for lower states in our DFT code, 3 runs (264 atoms): 11 s each on one H100.", "r²SCAN+rVV10 single point with a search for lower states in our DFT code (262 atoms): 92 s on 16 vCPUs (AMD EPYC).", "r²SCAN displacements of hydrogen in our DFT code, 3 runs (264 atoms): 347 to 939 s each on 16 vCPUs (AMD EPYC, Intel Xeon)."]}